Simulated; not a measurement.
{"formula": "TaSi2", "space_group": "P6_422", "property": "vacancy", "of": {"defect": "Ta vacancy", "charge": 0}, "method": {"name": "r²SCAN supercell, relaxed in a fixed cell", "program": "dft", "known_error": "In 25 pure metals the vacancy's energy was 0.3 eV from the measured one on average and up to 1.1 eV off; no alloy or metallic compound was checked, and of magnetic compounds only two oxides, whose O vacancies were 0.3 and 0.9 eV too high."}, "notes": ["It is in a supercell of 72 atoms that repeats every 9.6 Å.", "In the compound the chemical potential of Ta is at most its element's, and wherever it is lower, the vacancy costs less by as much.", "The values leave out spin–orbit coupling."], "values": {"formation_energy_with_its_atom_put_in_its_element_eV": 3.51, "the_same_with_no_atom_moved_eV": 4.09, "element_as": "bcc Ta (space group Im-3m)", "change_of_net_moment_muB": 0.0}, "structure": {"cell": {"a": 4.779, "c": 6.555}, "sites": [["Ta", "3c", 0.5, 0, 0], ["Si", "6i", 0.1583, 0.3166, 0]], "relaxed_in": "r²SCAN", "starting_structure": "a measured one from the Crystallography Open Database"}, "ground_state": {"method": "r²SCAN", "program": "dft", "energy_above_hull_meV_per_atom": 0, "magnetic_order": "none"}, "notes_on_the_results": {"notes": ["Relaxing moves the nearest atoms: 10 Si by 0.03 to 0.15 Å inwards.", "A learned potential (PET-OMat) gave DFT its first guess, and found no other low minimum by pushing the atoms around this vacancy."]}, "run_times": {"this_property": ["The learned potential PET-OMat, relaxations of a supercell with a vacancy (71 atoms, 1 defect position): 42 s on 16 vCPUs (AMD EPYC).", "r²SCAN relaxation in a fixed cell, 2 runs (18 k-points): 44 s (72 atoms, 4 steps) and 56 s (71 atoms, 5 steps) on 16 vCPUs (AMD EPYC).", "r²SCAN single point, 2 runs (71 atoms): 4 s (18 k-points, spin-polarised) and 6 s (180 k-points) on one H100 GPU.", "r²SCAN single point, 2 runs (71 atoms, 18 k-points): 32 s and 48 s (spin-polarised) on 16 vCPUs (AMD EPYC).", "r²SCAN single point, 2 runs (9 atoms): 9 s (144 k-points) and 11 s (1,440 k-points) on 4 vCPUs.", "Together these used 61 vCPU-minutes and 10 s of an H100.", "Its runs, timed or not, include those on the perfect crystal, but not any shared ones behind its element's energy."]}}